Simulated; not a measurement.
{"formula": "RhPd3Sb2", "space_group": "Ibam", "property": "optical response and colour of a metal", "method": {"name": "r²SCAN", "program": "dft", "known_error": "In our tests on 21 metals, its reflectance near 633 nm missed the measured one by 4 percentage points in the median, but by 19 to 28 in copper, TiN and AuAl₂, and in an earlier test by 38 in VN."}, "notes": ["The spectrum is that of independent particles, without local fields or spin–orbit coupling. The free electrons' damping isn't calculated, but taken as 0.1 eV. The transitions between bands are smeared by 0.1 eV, and their lifetimes, which would smooth peaks and dips, are left out.", "A reflectance is a flat surface's at normal incidence, and the colour is that of its mirror reflection in daylight. They and ε are means over polarisations. The film is free-standing and has that mean ε, and the sunlight is AM1.5G. The sphere is far smaller than the wavelength, and a value for a range is a mean over photon energy.", "The lowest plasmon is taken as the first energy at which ε₁ rises through zero with an ε₂ under 2, or under 5 if that zero is sharp. The strongest peak of energy loss can lie far higher. Over 8 eV ε₁ often grazes zero, so the plasmon can be many eV wide, and another zero could have counted. Its energy hasn't been tested against measurement."], "structure": {"cell": {"a": 5.715, "b": 12.992, "c": 5.74}, "sites": [["Rh", "4a", 0, 0, 0.25], ["Pd", "4b", 0.5, 0, 0.25], ["Pd", "8j", 0.2421, 0.3342, 0], ["Sb", "8j", 0.237, 0.1331, 0]], "relaxed_in": "r²SCAN", "starting_structure": "a calculated one from the Alexandria database"}, "values": {"unscreened_plasma_energy_of_free_electrons_eV": 3.97, "least_unscreened_plasma_energy_over_polarisations_eV": 2.6, "polarisation_of_plasmon_and_onset": "along c", "lowest_plasmon_eV": 14.64, "interband_onset_eV": null, "reflectance_percent": {"450 nm": 47, "550 nm": 56, "633 nm": 59, "650 nm": 60}, "permittivity_at_633_nm": {"ε1": -5.1, "ε2": 19}, "interband_ε2": {"0.5 eV": 31, "0.75 eV": 21, "1 eV": 34, "1.25 eV": 54, "1.5 eV": 29, "2 eV": 18, "3 eV": 11, "5 eV": 6.7}, "plasmonic_quality_−ε1/ε2_at_633_nm": 0.27, "colour_CIELAB": {"L*": 79, "a*": 1, "b*": 8, "C*": 8}, "sunlight_absorbed_by_an_opaque_piece_percent": 41, "daylight_through_a_10_nm_film_percent": 27, "width_of_hyperbolic_range_eV": 0.0, "absorption_of_a_small_sphere_in_water_um2_per_um3": {"400 to 700 nm": 19, "700 to 1350 nm": 4.1}, "mean_interband_ε2_from_800_to_2500_nm": 35}, "ground_state": {"method": "r²SCAN", "program": "dft", "energy_above_hull_meV_per_atom": 38, "magnetic_order": "none"}, "notes_on_the_results": {"notes": ["The free electrons' plasma energy is 3.97 eV (4.5 along a, 2.6 along b and 4.5 along c). The plasmon is given for light polarised along c, where the crystal conducts best. That polarisation's ε₁ first rises through zero at 0.78 eV, but with an ε₂ of 27 that is too damped to count as a plasmon. The lowest zero that is sharp, or has little loss, is the plasmon at 14.64 eV.", "Up to 8 eV, the mean ε₂ of the transitions between bands has a local peak of 60 at 1.2 eV. For light polarised along c, the ε₂ of the transitions between bands is already over 1 at 0.3 eV, the lowest energy that is looked at, so no onset is given. A clear window, in which it stays under 1 just above the plasmon, is looked for only where the plasmon lies under 5 eV.", "At 633 nm, depending on the polarisation, it reflects 57% along a, 64% along b and 57% along c, a contrast of 7 points.", "The absorption of a small sphere of it in water has no strong, clear peak between 0.5 and 5 eV, but rises to 60 μm² per μm³ by 5 eV. The sphere's plasmon needs ε₁ near −3.5 and a small ε₂.", "From 2.76 eV to 4.30 eV, ε₁ is negative for one polarisation and positive for another, and that is the widest of several such stretches. But to count as hyperbolic it has to be larger in size than ε₂ in both, and no such range is 0.05 eV wide. Within that stretch it comes nearest at 3.43 eV, where ε is −3.1 + 11i along a, 3.2 + 11i along b and −3.0 + 11i along c."]}, "run_times": {"this_property": ["r²SCAN single point with independent-particle optics (12 atoms, 288 k-points, 144-point k-mesh for the optics, 206 bands, k·p interpolation between the k-points): 2.5 min on 4 vCPUs (AMD EPYC)."]}}